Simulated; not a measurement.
{"subject": "Diffusion of one Cu adatom on Cu(111) with Mo in a quarter of its top layer", "series": ["Adatoms on Cu(111) with Mo in a quarter of its top layer, in which the adatom changes", "Cu adatoms on Cu(111), with a solute in a quarter of its top layer, in which the solute changes"], "substrate": "The cell has Cu₆₀Mo₄ and one adatom, in 10.08 × 10.08 Å at 60°, and is 21.7 Å high. It was cut from the fcc crystal (a = 3.564 Å in PBEsol), with close-packed rows along x, and its lowest 32 atoms are held. The added element's arrangement is a chosen model, p(2×2), and wasn't compared with others, such as mixed, clustered or misfitted ones. In PBEsol the slab's moments of over 0.3 μB are all parallel. The clean slab was relaxed in each semilocal method, also from one random shake, which found nothing lower by over 0.02 eV. No other reconstruction was tried, whatever the real face does.", "method": {"PBEsol": "Plane-wave PAW in the DFT code, with a cutoff of 420 eV (the middle of a smooth one), 3 × 3 k-points centred on Γ, Gaussian smearing of 0.15 eV extrapolated to zero, and a dipole correction. Spin is collinear, with a free moment. Each site and saddle is converged to 0.03 eV/Å on DFT's own forces, and each saddle's DFT curvature along its path is negative or nearly zero, unless a doubt says otherwise. Forces had an SCF tolerance of 1e-6 eV an atom, which is looser than the default. Each energy had the default, and the program's search for lower electronic states. In a magnetic slab that search keeps the order of the slab's moments.", "r²SCAN+rVV10": "Converged in the same way at its own lattice constant (-0.1%), with a cutoff of 450 eV. PBEsol's points didn't give its barriers, so it had a search of its own, from those paths.", "RPBE": "Converged in the same way at its own lattice constant (+3.1%), with a cutoff of 420 eV. PBEsol's points didn't give its barriers, so it had a search of its own, from those paths.", "search": "The learned potential PET-MAD-S v1.6.0, corrected to this case's 24 PBEsol points, proposed the structures. From 10 unlike places it found 2 sites and traced 1 path between sites, and 5 exchanges with one surface atom, of which DFT followed the lowest if it came within about 0.6 eV of the hops. Every energy here is DFT's, but which sites a saddle joins, and the stability of each point in other directions, rest on that corrected potential.", "left_out": "The energies have no zero-point or thermal part, and no spin–orbit coupling. The cell is neutral, and the surface has no defects but those named."}, "known_errors": ["No measurement on a strained, capped, alloyed or partly covered metal was compared. Against 87 measured barriers on flat faces, mostly of metals, r²SCAN+rVV10's median error is 26% (0.08 eV), more often too high than too low, which misses our mark of 20%. Between cases that share an adatom or a substrate and differ by over 0.1 eV, it has the right order in 169 of 186 pairs, with a mean error of 47% of the mean difference. The measurements have errors too, and those of different laboratories sometimes differ severalfold. On the 67 that all three have, the median errors are 25% in r²SCAN+rVV10, 26% in PBEsol and 19% in RPBE.", "Against 26 measured adsorption energies of metal atoms, nearly all on metals, r²SCAN+rVV10's median error is 26% (0.53 eV; always guessing the measured median gives 15%), and it binds too strongly in 21. That misses our mark of 10%.", "A harder search from other starts, begun on another potential, was made for 24 random cases of this sort. It changed none of 31 barriers by over 0.03 eV, and 2 more had a value in only one of the searches. Rearranged structures are only met by chance, and it met one over 0.1 eV below the usual search's lowest in 1 of those cases. In one its lowest site was 1.6 eV (20%) higher.", "In 15 random cases on flat metals, two more layers with a finer k-mesh and more vacuum changed barriers by a mean of 0.01 eV (2% of their mean size) and at most 0.03 eV, and adsorption energies by a mean of 0.04 eV (1% or less of their mean size) and at most 0.14 eV. In 1 case the larger cell gave no barrier. In one more the two cells' lowest sites were unlike structures, 2.8 eV apart.", "In 11 random cases on flat metals, a wider cell changed barriers by a mean of 0.01 eV (3% of their mean size) and at most 0.07 eV, and adsorption energies by a mean of 0.04 eV (1% of their mean size) and at most 0.11 eV. In one more the two cells' lowest sites were unlike structures, 1.1 eV apart."], "meanings": "An adsorption energy is from the clean slab and the free atom, and is negative where the atom binds. A barrier for hopping is the highest saddle on the lowest route that was found from the adatom's lowest site to a copy of it, less that site's energy. A structure counts as rearranged, and not as a site, if an atom of the slab has left its place, or if the adatom lies over 2 Å below where it would touch the slab from above (by covalent radii). In an exchange the adatom takes a surface atom's place, and that atom becomes the adatom. Its barrier also counts from the lowest site.", "energies_eV": {"barrier for hopping, in the easiest direction": {"PBEsol": 0.21, "r²SCAN+rVV10": 0.345, "RPBE": 0.131}, "barrier for exchange with a surface atom": {"PBEsol": 0.584, "r²SCAN+rVV10": 0.555, "RPBE": 0.499}, "adsorption energy": {"PBEsol": -3.271, "r²SCAN+rVV10": -3.423, "RPBE": -2.457}}, "agreement_between_methods": ["The barrier for hopping spans 0.214 eV among these 3 methods, or 94% of their mean size.", "The adsorption energy spans 0.966 eV among these 3 methods, or 32% of their mean size.", "Of the easiest hop and exchange, the easiest hop is lower in PBEsol, r²SCAN+rVV10 and RPBE.", "They agree on the sign of each energy that more than one of them gives."], "rates_per_second": {"about": "At 25, 100, 250 and 400 °C, for crossing one copy of that saddle from the site that its barrier counts from, by transition-state theory with no tunnelling or recrossing. Every method takes PBEsol's prefactors, which treat the adatom alone, on a held slab, as a quantum harmonic oscillator. The prefactors haven't been checked against measurements, and an error of 0.1 eV in a barrier changes a rate 49-fold at 25 °C and 5.6-fold at 400 °C.", "hopping, in the easiest direction": {"prefactor": "2.5e12, 2.5e12, 2.5e12, 2.5e12 (from vibrations of 2.9, 2.9 and 5.7 THz at the site, and 3.3 and 5.9 THz across the saddle)", "note": "The barrier is under 3 kT from 250 °C in RPBE. The motion is then no longer by separate hops, and the rate is only a scale.", "PBEsol": "7.0e8, 3.6e9, 2.3e10, 6.6e10", "r²SCAN+rVV10": "3.6e6, 5.4e7, 1.2e9, 6.4e9", "RPBE": "1.5e10, 4.2e10, 1.3e11, 2.6e11", "fastest_over_slowest": "4.1e3, 7.8e2, 1.2e2, 40"}, "exchange with a surface atom": {"prefactor": "2.5e12, 2.5e12, 2.5e12, 2.5e12 (assumed to be that for hopping in the easiest direction, so these rates may be tenfold off or more)", "PBEsol": "3.3e2, 3.2e4, 5.8e6, 1.0e8", "r²SCAN+rVV10": "1.0e3, 7.9e4, 1.1e7, 1.7e8", "RPBE": "9.1e3, 4.5e5, 3.8e7, 4.5e8", "fastest_over_slowest": "27, 14, 6.6, 4.3"}}, "routes_in_PBEsol": {"barrier for hopping, in the easiest direction": "Routes of this height span the whole plane. On the corrected potential one of them has 2 moves, of 2.9 and 2.9 Å, and advances by (-2.5, -4.4) Å.", "barrier for exchange with a surface atom": "On the corrected potential the Cu atom that is pushed out ends 2.9 Å from where the adatom was."}, "sites_and_saddles_in_PBEsol": {"lowest site": {"place": "an hcp hollow (above an atom of the second layer)", "nearest_neighbours_A": "3 Cu at 2.34", "height_over_the_clean_slab's_outermost_atom_A": 1.56, "most_displaced_atom_of_the_slab": "Cu, by 0.13 Å", "adatom's_Bader_charge_e": 0.0, "adatom's_Hirshfeld_moment_muB_along_the_top_layer's": 0.04, "change_in_the_work_function_eV": -0.27, "atoms_around_the_adatom_A": "Cu 0.00 0.00 0.00; Cu 1.36 0.79 -1.74; Cu -0.01 -1.57 -1.74; Cu -1.37 0.79 -1.74; Mo 2.49 -1.44 -1.51; Mo -0.01 2.89 -1.51; Mo -2.50 -1.44 -1.51; Cu 0.00 0.00 -3.73"}, "saddle of the hop": {"energy_over_the_lowest_site_eV": 0.21, "place": "0.2 Å from a bridge", "nearest_neighbours_A": "1 Cu at 2.32, 1 Mo at 2.41", "height_over_the_clean_slab's_outermost_atom_A": 1.85, "most_displaced_atom_of_the_slab": "Cu, by 0.09 Å", "adatom's_Bader_charge_e": -0.03, "adatom's_Hirshfeld_moment_muB_along_the_top_layer's": 0.05, "change_in_the_work_function_eV": -0.29, "adatom's_rough_share_of_the_motion_along_the_path": 0.95, "atoms_around_the_adatom_A": "Cu 0.00 0.00 0.00; Cu 1.11 -0.03 -2.04; Mo -1.49 -0.02 -1.89; Cu -0.19 2.14 -1.87; Cu -0.18 -2.17 -1.87; Cu 2.36 2.18 -1.96; Cu 2.34 -2.21 -1.96; Cu -2.71 2.16 -1.96; Cu -2.74 -2.20 -1.95; Mo 3.60 -0.02 -1.83; Cu -0.20 -0.75 -4.03"}, "saddle of the exchange": {"energy_over_the_lowest_site_eV": 0.584, "nearest_neighbours_A": "1 Cu at 2.30, 2 Cu at 2.31", "height_over_the_clean_slab's_outermost_atom_A": 1.45, "most_displaced_atom_of_the_slab": "Cu, by 1.15 Å, with its neighbours 1 Cu at 2.30, 2 Cu at 2.34, 2 Mo at 2.57 Å", "adatom's_Bader_charge_e": -0.03, "adatom's_Hirshfeld_moment_muB_along_the_top_layer's": 0.01, "change_in_the_work_function_eV": -0.09, "adatom's_rough_share_of_the_motion_along_the_path": 0.14, "atoms_around_the_adatom_A": "Cu 0.00 0.00 0.00; Cu 0.00 -2.22 -0.58; Cu -1.42 0.73 -1.66; Cu 1.43 0.73 -1.66; Mo 0.00 2.75 -1.41; Mo -2.33 -1.57 -1.41; Mo 2.34 -1.57 -1.41; Cu 0.00 -0.17 -3.53; Cu -2.53 2.81 -1.58; Cu 2.53 2.81 -1.58; Cu -3.82 0.54 -1.56; Cu 3.82 0.54 -1.56"}, "other site 1": {"energy_over_the_lowest_site_eV": 0.018, "place": "an fcc hollow (above no atom of the second layer)", "nearest_neighbours_A": "2 Cu at 2.35, 1 Cu at 2.36", "height_over_the_clean_slab's_outermost_atom_A": 1.61, "most_displaced_atom_of_the_slab": "Cu, by 0.11 Å", "adatom's_Bader_charge_e": 0.0, "adatom's_Hirshfeld_moment_muB_along_the_top_layer's": 0.06, "change_in_the_work_function_eV": -0.28, "atoms_around_the_adatom_A": "Cu 0.00 0.00 0.00; Cu -0.01 1.52 -1.79; Cu 1.32 -0.77 -1.79; Cu -1.33 -0.77 -1.79; Mo 2.50 1.44 -1.54; Mo -2.51 1.44 -1.54; Mo -0.01 -2.90 -1.54; Cu 1.26 0.73 -3.78; Cu -1.28 0.73 -3.78; Cu -0.01 -1.47 -3.78"}}, "in_the_other_searches": {"r²SCAN+rVV10": {"lowest site": {"place": "an fcc hollow (above no atom of the second layer)", "nearest_neighbours_A": "3 Cu at 2.36", "size_of_the_adatom's_moment_muB": 0.06}, "saddle of the easiest hop": {"place": "0.3 Å from a bridge", "nearest_neighbours_A": "1 Cu at 2.28, 1 Mo at 2.46", "size_of_the_adatom's_moment_muB": 0.14}}, "RPBE": {"lowest site": {"place": "an fcc hollow (above no atom of the second layer)", "nearest_neighbours_A": "3 Cu at 2.43", "size_of_the_adatom's_moment_muB": 0.04}, "saddle of the easiest hop": {"place": "a bridge", "nearest_neighbours_A": "1 Cu at 2.39, 1 Mo at 2.48", "size_of_the_adatom's_moment_muB": 0.11}}}, "clean_surface": {"work_function_eV": {"PBEsol": 4.72, "r²SCAN+rVV10": 4.75, "RPBE": 4.49}, "top_layer's_d_band_centre_from_the_Fermi_level_eV": {"PBEsol": {"Cu": -2.92, "Mo": -0.54}}, "largest_Hirshfeld_moment_of_an_atom_muB": {"PBEsol": 1.04, "r²SCAN+rVV10": 1.96, "RPBE": 1.83}}, "free_atom": {"moment_muB": {"PBEsol": 1.0, "r²SCAN+rVV10": 1.0, "RPBE": 1.0}}, "run_times": ["r²SCAN+rVV10 relaxation of a bulk metal in the DFT code (1 atoms): 8 s on 8 vCPUs (AMD EPYC).", "r²SCAN+rVV10 relaxation of a clean slab (64 atoms): 686 s on 16 vCPUs (AMD EPYC).", "PBEsol relaxation of a bulk metal in the DFT code (1 atoms): 7 s on 8 vCPUs (AMD EPYC).", "PBEsol relaxation of a clean slab, 2 runs (64 atoms): 56 to 633 s each on 16 vCPUs (AMD EPYC, Intel Xeon).", "search for sites and paths on the learned potential PET-MAD-S v1.6.0 (65 atoms): 644 s on 8 vCPUs (AMD EPYC).", "PBEsol single points that steer the search in the DFT code, 7 runs (65 atoms): 51 to 389 s each on 16 vCPUs (AMD EPYC, Intel Xeon).", "search for sites and paths on the learned potential PET-MAD-S v1.6.0, corrected to the DFT points so far, 30 runs (65 atoms): 429 to 1,785 s each on 8 vCPUs (AMD EPYC, Intel Xeon).", "PBEsol points that settle a minimum, and its search for lower states, in the DFT code, 2 runs (65 atoms): 255 to 502 s each on 16 vCPUs (AMD EPYC, Intel Xeon).", "PBEsol points that settle a saddle, and its search for lower states, in the DFT code, 3 runs (65 atoms): 332 to 2,826 s each on 16 vCPUs (AMD EPYC, Intel Xeon).", "PBEsol single point of a clean slab, with the search for lower states, in the DFT code (64 atoms): 350 s on 16 vCPUs (AMD EPYC).", "PBEsol states of a free atom in the DFT code (1 atoms): 11 s on 8 vCPUs (AMD EPYC).", "PBEsol single points for the adatom's vibrations in the DFT code, 2 runs (65 atoms): 211 to 381 s each on 16 vCPUs (AMD EPYC, Intel Xeon).", "r²SCAN+rVV10 single point of a clean slab, with the search for lower states, in the DFT code (64 atoms): 314 s on 16 vCPUs (AMD EPYC).", "r²SCAN+rVV10 states of a free atom in the DFT code (1 atoms): 31 s on 8 vCPUs (AMD EPYC).", "r²SCAN+rVV10 points that settle a minimum, and its search for lower states, in the DFT code, 2 runs (65 atoms): 244 to 261 s each on 16 vCPUs (AMD EPYC).", "r²SCAN+rVV10 points that settle a saddle, and its search for lower states, in the DFT code, 3 runs (65 atoms): 467 to 2,853 s each on 16 vCPUs (AMD EPYC, Intel Xeon).", "r²SCAN+rVV10 single points that steer the search in the DFT code, 3 runs (65 atoms): 86 to 127 s each on 16 vCPUs (AMD EPYC, Intel Xeon).", "RPBE relaxation of a bulk metal in the DFT code (1 atoms): 6 s on 8 vCPUs (AMD EPYC).", "RPBE relaxation of a clean slab, 2 runs (64 atoms): 98 to 191 s each on 16 vCPUs (AMD EPYC, Intel Xeon).", "RPBE single point of a clean slab, with the search for lower states, in the DFT code (64 atoms): 243 s on 16 vCPUs (Intel Xeon).", "RPBE states of a free atom in the DFT code (1 atoms): 11 s on 8 vCPUs (AMD EPYC).", "RPBE points that settle a minimum, and its search for lower states, in the DFT code, 3 runs (65 atoms): 197 to 400 s each on 16 vCPUs (Intel Xeon).", "RPBE points that settle a saddle, and its search for lower states, in the DFT code, 4 runs (65 atoms): 236 to 641 s each on 16 vCPUs (AMD EPYC, Intel Xeon).", "RPBE single points that steer the search in the DFT code, 3 runs (65 atoms): 39 to 93 s each on 16 vCPUs (AMD EPYC, Intel Xeon).", "r²SCAN+rVV10 points that settle a saddle, and its search for lower states, in the DFT code (65 atoms): 89 s on one H100.", "r²SCAN+rVV10 single points that steer the search in the DFT code, 2 runs (65 atoms): 14 to 18 s each on one H100.", "RPBE points that settle a saddle, and its search for lower states, in the DFT code, 2 runs (65 atoms): 30 to 54 s each on one H100.", "RPBE single points that steer the search in the DFT code, 2 runs (65 atoms): 10 to 14 s each on one H100.", "RPBE points that settle a minimum, and its search for lower states, in the DFT code (65 atoms): 34 s on one H100."]}